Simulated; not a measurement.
{"series": "Core levels of the products of the adsorption of compounds of W on bare Co(0001)", "what_changes": "the ligands", "about": "These values are gathered from the members' own records, and the series may have further members that aren't given here. A pair of members is compared in the methods that have both. The methods disagree on it if two put it in opposite orders, each by more than any stated margin, and it's otherwise too close to tell if one is within that margin. Signs are counted likewise. A percentage is null where the mean size is within the margin. Agreement between methods doesn't show that they're right.", "quantities": [{"quantity": "W 4f7/2 binding energy from the Fermi level, in eV", "methods_and_checks": ["Plane-wave PAW DFT in VASP 6.6.1, as the difference of total energies with and without a core hole, corrected on a surface for the hole's periodic images. Each functional takes the same structure, which r²SCAN+rVV10 in our DFT code relaxed, mostly from a learned potential's proposal. Each element's binding energies are tied to one measured line, so the functionals' agreement on their size shows little, and it's their changes between members that test them. The runs have a frozen core, and on our test molecules r²SCAN's 2p shifts of Al, Si, P and S were on average 6 to 7% larger than all-electron PySCF's, by up to 0.6 eV, and some metals' were off by as large a share or more. A small shift whose initial- and final-state parts nearly cancel can be off by a larger one. A member with unlike atoms of an element gives the sort that its note names. Unless the quantity names an element, that atom can be of another element from one member to the next, as the one that binds comes first. Outside metals each face has its own zero, its vacuum level, so a change of binding energy between faces includes that of their potentials, and spectra wouldn't show it as it stands. Members can differ in their site and coverage, and their own records have the known errors."], "members": [{"member": "WOCl4", "note": "4f7/2 of W in Cl3OW, bonded to O and 3 Cl, and to 3 Co of the surface; its sort is unchecked against measurements", "r²SCAN": 32.55, "RPBE": 32.57, "PBEsol": 32.58}, {"member": "WCl6", "note": "4f7/2 of W in Cl4W, bonded to 4 Cl, and to 5 Co of the surface; its own record has a doubt; its sort is unchecked against measurements", "r²SCAN": 31.83, "RPBE": 32.05, "PBEsol": 32.09}, {"member": "W(CO)6", "note": "4f7/2 of W in C5O5W, bonded to 5 C, and to 3 Co of the surface; its sort is unchecked against measurements", "r²SCAN": 30.96, "RPBE": 30.98, "PBEsol": 30.95}], "agreement": {"margin": 0.1, "all methods": {"on_each_member's_sign": {"agree": 3, "disagree": 0}, "on_each_pair's_order": {"agree": 3, "disagree": 0}}, "RPBE against r²SCAN": {"on_each_member's_sign": {"agree": 3, "disagree": 0}, "on_each_pair's_order": {"agree": 3, "disagree": 0}, "mean_difference": 0.0867, "mean_absolute_difference_as_percent_of_the_mean_size": 0.3, "mean_absolute_difference_in_changes_between_members_as_percent_of_their_mean_size": 12.6}, "PBEsol against r²SCAN": {"on_each_member's_sign": {"agree": 3, "disagree": 0}, "on_each_pair's_order": {"agree": 3, "disagree": 0}, "mean_difference": 0.0933, "mean_absolute_difference_as_percent_of_the_mean_size": 0.3, "mean_absolute_difference_in_changes_between_members_as_percent_of_their_mean_size": 17.0}}}, {"quantity": "shift of the named atom's line from the free molecule's, in eV", "methods_and_checks": ["Plane-wave PAW DFT in VASP 6.6.1, as the difference of total energies with and without a core hole, corrected on a surface for the hole's periodic images. Each functional takes the same structure, which r²SCAN+rVV10 in our DFT code relaxed, mostly from a learned potential's proposal. Each element's binding energies are tied to one measured line, so the functionals' agreement on their size shows little, and it's their changes between members that test them. The runs have a frozen core, and on our test molecules r²SCAN's 2p shifts of Al, Si, P and S were on average 6 to 7% larger than all-electron PySCF's, by up to 0.6 eV, and some metals' were off by as large a share or more. A small shift whose initial- and final-state parts nearly cancel can be off by a larger one. A member with unlike atoms of an element gives the sort that its note names. Unless the quantity names an element, that atom can be of another element from one member to the next, as the one that binds comes first. Outside metals each face has its own zero, its vacuum level, so a change of binding energy between faces includes that of their potentials, and spectra wouldn't show it as it stands. Members can differ in their site and coverage, and their own records have the known errors."], "members": [{"member": "WOCl4", "note": "4f7/2 of W in Cl3OW, bonded to O and 3 Cl, and to 3 Co of the surface; counted from free WOCl4's W bonded to O and 4 Cl; its sort is unchecked against measurements", "r²SCAN": -5.32, "RPBE": -5.06, "PBEsol": -4.73}, {"member": "WCl6", "note": "4f7/2 of W in Cl4W, bonded to 4 Cl, and to 5 Co of the surface; counted from free WCl6's W bonded to 6 Cl; its own record has a doubt; its sort is unchecked against measurements", "r²SCAN": -6.33, "RPBE": -5.82, "PBEsol": -5.43}], "agreement": {"margin": 0.1, "all methods": {"on_each_member's_sign": {"agree": 2, "disagree": 0}, "on_each_pair's_order": {"agree": 1, "disagree": 0}}, "RPBE against r²SCAN": {"on_each_member's_sign": {"agree": 2, "disagree": 0}, "on_each_pair's_order": {"agree": 1, "disagree": 0}, "mean_difference": 0.385, "mean_absolute_difference_as_percent_of_the_mean_size": 6.6, "mean_absolute_difference_in_changes_between_members_as_percent_of_their_mean_size": 24.8}, "PBEsol against r²SCAN": {"on_each_member's_sign": {"agree": 2, "disagree": 0}, "on_each_pair's_order": {"agree": 1, "disagree": 0}, "mean_difference": 0.745, "mean_absolute_difference_as_percent_of_the_mean_size": 12.8, "mean_absolute_difference_in_changes_between_members_as_percent_of_their_mean_size": 30.7}}}, {"quantity": "Cl 2p3/2 binding energy from the Fermi level, in eV", "methods_and_checks": ["Plane-wave PAW DFT in VASP 6.6.1, as the difference of total energies with and without a core hole, corrected on a surface for the hole's periodic images. Each functional takes the same structure, which r²SCAN+rVV10 in our DFT code relaxed, mostly from a learned potential's proposal. Each element's binding energies are tied to one measured line, so the functionals' agreement on their size shows little, and it's their changes between members that test them. The runs have a frozen core, and on our test molecules r²SCAN's 2p shifts of Al, Si, P and S were on average 6 to 7% larger than all-electron PySCF's, by up to 0.6 eV, and some metals' were off by as large a share or more. A small shift whose initial- and final-state parts nearly cancel can be off by a larger one. A member with unlike atoms of an element gives the sort that its note names. Unless the quantity names an element, that atom can be of another element from one member to the next, as the one that binds comes first. Outside metals each face has its own zero, its vacuum level, so a change of binding energy between faces includes that of their potentials, and spectra wouldn't show it as it stands. Members can differ in their site and coverage, and their own records have the known errors."], "members": [{"member": "WOCl4", "note": "2p3/2 of Cl, bonded to 3 Co of the surface; its sort is unchecked against measurements", "r²SCAN": 198.58, "RPBE": 198.65, "PBEsol": 198.68}, {"member": "WCl6", "note": "2p3/2 of Cl, bonded to 3 Co of the surface; its sort is unchecked against measurements", "r²SCAN": 198.56, "RPBE": 198.62, "PBEsol": 198.67}], "agreement": {"margin": 0.1, "all methods": {"on_each_member's_sign": {"agree": 2, "disagree": 0}, "on_each_pair's_order": {"agree": 0, "disagree": 0, "too_close_to_tell": 1}}, "RPBE against r²SCAN": {"on_each_member's_sign": {"agree": 2, "disagree": 0}, "on_each_pair's_order": {"agree": 0, "disagree": 0, "too_close_to_tell": 1}, "mean_difference": 0.065, "mean_absolute_difference_as_percent_of_the_mean_size": 0.0, "mean_absolute_difference_in_changes_between_members_as_percent_of_their_mean_size": null}, "PBEsol against r²SCAN": {"on_each_member's_sign": {"agree": 2, "disagree": 0}, "on_each_pair's_order": {"agree": 0, "disagree": 0, "too_close_to_tell": 1}, "mean_difference": 0.105, "mean_absolute_difference_as_percent_of_the_mean_size": 0.1, "mean_absolute_difference_in_changes_between_members_as_percent_of_their_mean_size": null}}}, {"quantity": "O 1s binding energy from the Fermi level, in eV", "methods_and_checks": ["Plane-wave PAW DFT in VASP 6.6.1, as the difference of total energies with and without a core hole, corrected on a surface for the hole's periodic images. Each functional takes the same structure, which r²SCAN+rVV10 in our DFT code relaxed, mostly from a learned potential's proposal. Each element's binding energies are tied to one measured line, so the functionals' agreement on their size shows little, and it's their changes between members that test them. The runs have a frozen core, and on our test molecules r²SCAN's 2p shifts of Al, Si, P and S were on average 6 to 7% larger than all-electron PySCF's, by up to 0.6 eV, and some metals' were off by as large a share or more. A small shift whose initial- and final-state parts nearly cancel can be off by a larger one. A member with unlike atoms of an element gives the sort that its note names. Unless the quantity names an element, that atom can be of another element from one member to the next, as the one that binds comes first. Outside metals each face has its own zero, its vacuum level, so a change of binding energy between faces includes that of their potentials, and spectra wouldn't show it as it stands. Members can differ in their site and coverage, and their own records have the known errors."], "members": [{"member": "WOCl4", "note": "1s of O in Cl3OW, bonded to W, and to Co of the surface; its sort is unchecked against measurements", "r²SCAN": 530.18, "RPBE": 530.31, "PBEsol": 530.49}, {"member": "W(CO)6", "note": "1s of O in C5O5W, bonded to C, and to Co of the surface; the mean of 1 at 530.86 and 1 at 531.38 in r²SCAN; its sort is unchecked against measurements", "r²SCAN": 531.12, "RPBE": 531.12, "PBEsol": 531.24}], "agreement": {"margin": 0.1, "all methods": {"on_each_member's_sign": {"agree": 2, "disagree": 0}, "on_each_pair's_order": {"agree": 1, "disagree": 0}}, "RPBE against r²SCAN": {"on_each_member's_sign": {"agree": 2, "disagree": 0}, "on_each_pair's_order": {"agree": 1, "disagree": 0}, "mean_difference": 0.065, "mean_absolute_difference_as_percent_of_the_mean_size": 0.0, "mean_absolute_difference_in_changes_between_members_as_percent_of_their_mean_size": 13.8}, "PBEsol against r²SCAN": {"on_each_member's_sign": {"agree": 2, "disagree": 0}, "on_each_pair's_order": {"agree": 1, "disagree": 0}, "mean_difference": 0.215, "mean_absolute_difference_as_percent_of_the_mean_size": 0.0, "mean_absolute_difference_in_changes_between_members_as_percent_of_their_mean_size": 20.2}}}, {"quantity": "shift from the substrate's own line, of a surface atom that the species has changed, in eV", "methods_and_checks": ["Plane-wave PAW DFT in VASP 6.6.1, as the difference of total energies with and without a core hole, corrected on a surface for the hole's periodic images. Each functional takes the same structure, which r²SCAN+rVV10 in our DFT code relaxed, mostly from a learned potential's proposal. Each element's binding energies are tied to one measured line, so the functionals' agreement on their size shows little, and it's their changes between members that test them. The runs have a frozen core, and on our test molecules r²SCAN's 2p shifts of Al, Si, P and S were on average 6 to 7% larger than all-electron PySCF's, by up to 0.6 eV, and some metals' were off by as large a share or more. A small shift whose initial- and final-state parts nearly cancel can be off by a larger one. A member with unlike atoms of an element gives the sort that its note names. Unless the quantity names an element, that atom can be of another element from one member to the next, as the one that binds comes first. Outside metals each face has its own zero, its vacuum level, so a change of binding energy between faces includes that of their potentials, and spectra wouldn't show it as it stands. Members can differ in their site and coverage, and their own records have the known errors."], "members": [{"member": "WOCl4", "note": "2p3/2 of surface Co bonded to 9 Co, and to O of the species; its own record has a doubt; its sort is unchecked against measurements", "r²SCAN": -0.06, "RPBE": -0.1, "PBEsol": -0.1}, {"member": "WCl6", "note": "2p3/2 of surface Co bonded to 9 Co, and to W of the species; its own record has a doubt; its sort is unchecked against measurements", "r²SCAN": 0.26, "RPBE": 0.34, "PBEsol": 0.33}, {"member": "W(CO)6", "note": "2p3/2 of surface Co bonded to 9 Co, and to C of the species; its own record has a doubt; its sort is unchecked against measurements", "r²SCAN": -0.21, "RPBE": -0.2, "PBEsol": -0.21}], "agreement": {"margin": 0.1, "all methods": {"on_each_member's_sign": {"agree": 2, "disagree": 0, "too_close_to_tell": 1}, "on_each_pair's_order": {"agree": 2, "disagree": 0, "too_close_to_tell": 1}}, "RPBE against r²SCAN": {"on_each_member's_sign": {"agree": 2, "disagree": 0, "too_close_to_tell": 1}, "on_each_pair's_order": {"agree": 2, "disagree": 0, "too_close_to_tell": 1}, "mean_difference": 0.0167, "mean_absolute_difference_as_percent_of_the_mean_size": 24.5, "mean_absolute_difference_in_changes_between_members_as_percent_of_their_mean_size": 25.5}, "PBEsol against r²SCAN": {"on_each_member's_sign": {"agree": 2, "disagree": 0, "too_close_to_tell": 1}, "on_each_pair's_order": {"agree": 3, "disagree": 0}, "mean_difference": 0.01, "mean_absolute_difference_as_percent_of_the_mean_size": 20.8, "mean_absolute_difference_in_changes_between_members_as_percent_of_their_mean_size": 23.4}}}]}